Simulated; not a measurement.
{"material": "amorphous As₃₁Se₄₀Te₂₉", "family": "selector and phase-change alloys", "design": {"base": "Se", "second": "As", "second_percent": 31, "third": "Te", "third_percent": 29, "fourth": null, "fourth_percent": 0}, "nominal_atomic_percent": {"As": 31.0, "Se": 40.0, "Te": 29.0}, "method": "One cell of this glass, which learned potentials quenched from the melt and DFT then relaxed. One cell's values scatter about the glass's. The melts were cooled under a load, which was chosen to bring six trial glasses near their measured densities. So fast a quench leaves more disorder than a real glass has, and the composition may really crystallise or unmix. VASP then calculated the cells in r²SCAN+rVV10 at one k-point, without spin. A cell counts as relaxed if no force is over 0.15 eV/Å. A learned potential proposes how the ions follow a strain or a field, and directions in which it slides are pinned. That can leave one cell's modulus a fifth too high. The moduli are Voigt's averages, an upper bound. Neighbours are counted within 0.4 Å of the sum of their covalent radii but not across four-membered rings, and their means are over the atoms. The mean bond length averages each kind of bond's median. The formation energy is from the elements' crystals and molecules, whose runs had their own cutoff and k-meshes, with no correction. The electrons' responses are plain r²SCAN's. The spectrum is of independent electrons on a finer mesh, with the empty bands raised by HSE06's shift. Tauc's line is fitted where α is 100,000 to 400,000 per cm. The index is at 1550 nm, from that spectrum alone. The index leaves out the defects' absorption, below the Tauc gap or under 0.25 eV in r²SCAN. A nearly gapless cell's index can be a fifth from the others'.", "check_against_measurements": {"summary": "Against measurements on chalcogenide films and glasses, this method's mean error, and its root-mean-square error in a change, were: density 3% low and 4% (32 cases, and 1 with no value); Young's modulus 14% low and 20% (32 cases); index 7% high and 11% (18 cases); dielectric constant κ 4% high and 24% (8 cases, and 2 with no value); Tauc gap 22% low and 29% (27 cases). Over amorphous materials of all sorts, they were 1% high and 2% for 50 bond lengths, and 1% high and 13% for 53 coordination numbers. Between like materials the Tauc gap did no better than predicting no change. There were too few cases to judge dielectric constant κ. No formation energy or thermal conductivity was compared.", "properties": {"density": {"bar": "met", "least_change_taken_as_resolved": "10%"}, "Young's modulus": {"bar": "missed, with an error in a change of 20%, against a bar of 13% and 44% for predicting no change", "least_change_taken_as_resolved": "22%"}, "refractive index": {"bar": "missed, with an error in a change of 11%, against a bar of 3.5% and 22% for predicting no change", "least_change_taken_as_resolved": "13%"}, "mean bond length": {"bar": "missed, with an error in a change of 2.7% among films, against a bar of 2% and 22% for predicting no change", "least_change_taken_as_resolved": "4%"}, "mean coordination number": {"bar": "missed, with an error in a change of 13% (15% among films), against a bar of 10% and 69% for predicting no change", "least_change_taken_as_resolved": "17%"}}, "failed": {"Tauc gap, between like materials": "an error in a change of 29%, against a bar of 9% and 24% for predicting no change"}}, "atoms_in_the_cell": {"As": 30, "Se": 39, "Te": 28}, "density_g_per_cm3": 4.889, "youngs_modulus_gpa": 15.909, "mean_coordination": 2.371, "mean_bond_length_angstrom": 2.532, "formation_energy_ev_per_atom": 0.023, "bulk_modulus_gpa": 13.621, "shear_modulus_gpa": 6.094, "failures": [], "structure_from_the_learned_potential": {"cubic_cell_side_angstrom": 14.464, "positions_angstrom": {"As": [[1.24, 0.391, 9.649], [11.625, 8.217, 7.786], [0.048, 8.242, 0.979], [2.789, 1.451, 6.396], [5.628, 8.376, 5.979], [2.595, 14.416, 11.705], [1.175, 3.572, 10.192], [10.479, 1.703, 1.403], [4.468, 4.375, 9.688], [5.598, 10.516, 4.529], [0.638, 11.3, 11.541], [0.987, 7.875, 7.87], [10.71, 5.251, 5.794], [11.108, 2.901, 6.579], [0.216, 1.98, 13.666], [6.445, 10.48, 13.096], [4.766, 6.032, 2.189], [8.245, 0.131, 13.518], [7.175, 6.631, 11.267], [13.49, 4.39, 11.155], [9.391, 7.796, 14.203], [4.6, 8.084, 9.365], [11.967, 6.004, 2.007], [6.45, 13.177, 10.829], [3.164, 9.587, 1.893], [12.517, 13.077, 9.551], [5.55, 8.166, 13.488], [10.953, 2.383, 12.621], [7.031, 13.642, 5.609], [11.758, 7.238, 13.501]], "Se": [[5.527, 12.025, 6.42], [0.819, 10.343, 1.776], [0.461, 2.114, 1.55], [0.704, 8.169, 5.523], [13.685, 9.484, 8.267], [1.153, 13.102, 13.08], [10.601, 3.759, 0.109], [5.087, 11.187, 11.23], [13.016, 9.252, 13.814], [13.044, 7.976, 2.867], [10.226, 13.662, 10.03], [11.418, 0.442, 14.031], [8.044, 1.333, 1.143], [8.693, 1.949, 11.97], [11.591, 7.443, 11.117], [4.9, 6.067, 8.062], [6.129, 4.563, 0.939], [13.333, 13.29, 2.207], [6.253, 4.419, 11.299], [4.999, 14.057, 9.095], [2.642, 6.128, 0.968], [6.407, 9.169, 8.179], [14.263, 4.358, 13.437], [12.707, 11.621, 11.441], [13.408, 0.743, 10.319], [11.296, 9.01, 5.507], [11.965, 4.48, 3.876], [2.197, 13.67, 5.846], [9.682, 6.802, 1.974], [12.528, 6.048, 7.193], [2.908, 9.353, 8.135], [2.55, 2.055, 12.855], [7.588, 7.415, 5.055], [13.846, 6.75, 10.798], [0.67, 2.532, 6.237], [8.639, 5.774, 12.952], [9.795, 2.667, 8.583], [4.104, 11.444, 0.581], [3.235, 10.473, 4.171]], "Te": [[4.22, 1.85, 3.958], [8.566, 6.574, 8.923], [1.48, 12.289, 9.209], [13.013, 0.337, 4.231], [3.075, 8.713, 13.222], [4.403, 2.515, 1.09], [9.607, 12.751, 6.145], [2.607, 6.587, 4.876], [5.684, 0.159, 12.913], [10.32, 4.721, 9.962], [9.309, 11.696, 8.686], [6.145, 8.241, 1.639], [7.839, 3.797, 3.741], [14.126, 13.316, 6.227], [8.749, 10.061, 11.825], [5.058, 13.075, 2.287], [5.598, 4.092, 5.25], [2.552, 0.23, 1.959], [7.801, 11.864, 0.959], [9.212, 1.794, 5.113], [1.519, 4.878, 2.981], [10.193, 10.925, 14.164], [2.591, 5.59, 11.095], [1.399, 4.48, 7.726], [9.504, 13.305, 2.673], [11.613, 11.444, 2.662], [6.739, 0.826, 7.659], [8.879, 9.735, 5.469]]}}, "structure_relaxed_by_dft": {"cubic_cell_side_angstrom": 14.46, "positions_angstrom": {"As": [[1.511, 0.306, 9.819], [11.305, 8.079, 7.016], [14.356, 8.002, 1.018], [2.792, 1.743, 6.517], [4.986, 8.749, 5.978], [2.569, 14.35, 12.043], [1.107, 3.613, 10.327], [10.921, 1.477, 1.208], [4.366, 4.119, 9.384], [5.703, 10.82, 4.678], [0.632, 11.288, 11.775], [0.492, 8.078, 7.253], [10.652, 5.09, 5.373], [11.23, 2.964, 6.553], [0.139, 2.448, 13.754], [6.664, 10.486, 13.184], [4.869, 6.101, 2.377], [8.359, 0.022, 13.632], [6.979, 6.018, 11.201], [13.578, 4.677, 11.373], [9.208, 7.418, 13.933], [4.14, 7.885, 9.468], [11.848, 5.978, 1.821], [6.583, 13.237, 11.06], [3.155, 9.569, 1.316], [12.718, 13.035, 9.543], [5.784, 8.126, 13.507], [11.108, 1.96, 12.313], [7.249, 13.803, 5.822], [11.597, 6.964, 13.222]], "Se": [[5.63, 12.254, 6.628], [0.762, 10.175, 1.469], [0.253, 2.423, 1.669], [1.274, 9.037, 5.193], [13.095, 9.546, 7.776], [0.809, 13.232, 13.185], [11.228, 3.44, 14.247], [5.361, 11.145, 11.27], [12.814, 8.958, 13.857], [13.018, 7.739, 3.016], [10.466, 13.827, 9.899], [11.521, 0.071, 13.802], [8.424, 1.331, 1.196], [8.726, 1.78, 11.985], [11.64, 7.701, 10.915], [4.808, 6.101, 8.046], [6.163, 4.541, 1.122], [13.588, 13.152, 2.218], [6.438, 3.749, 10.53], [5.196, 14.24, 9.35], [2.71, 6.143, 1.195], [5.521, 9.476, 8.247], [0.241, 4.864, 13.509], [12.715, 11.533, 11.428], [13.647, 0.693, 10.31], [10.491, 8.829, 4.811], [11.776, 4.19, 3.428], [2.386, 13.89, 6.078], [9.557, 6.705, 1.81], [12.63, 6.232, 6.257], [1.899, 8.855, 9.1], [2.49, 2.058, 13.088], [6.877, 7.476, 5.256], [13.915, 6.968, 10.692], [0.589, 2.622, 6.473], [8.59, 5.27, 12.822], [9.726, 3.066, 8.405], [3.965, 11.512, 0.15], [3.395, 11.287, 3.835]], "Te": [[4.299, 1.832, 4.101], [8.498, 6.828, 9.134], [1.658, 12.183, 9.462], [13.27, 0.33, 4.161], [3.193, 8.614, 13.249], [4.368, 2.584, 1.327], [9.632, 12.51, 6.254], [2.626, 6.846, 4.968], [5.746, 0.096, 13.26], [10.588, 5.155, 9.64], [9.373, 11.746, 8.902], [6.176, 8.311, 1.66], [7.955, 3.556, 3.812], [14.32, 13.419, 6.255], [9.038, 10.12, 12.018], [4.466, 13.007, 2.248], [5.747, 3.978, 5.347], [2.213, 0.481, 2.075], [7.986, 11.819, 1.249], [9.487, 1.604, 5.117], [1.467, 5.062, 3.217], [10.268, 10.586, 0.066], [2.952, 5.259, 11.278], [1.057, 4.66, 7.932], [9.844, 13.176, 2.84], [11.968, 11.313, 2.988], [7.049, 0.882, 7.964], [8.344, 9.666, 5.877]]}}, "run_times": ["melt and quench on a learned NEP in LAMMPS, and an anneal on PET-MAD-S 1.6, 6 runs (97 to 103 atoms): 814 to 1,499 s each on 4 vCPUs (AMD EPYC, Intel Xeon).", "r²SCAN+rVV10 relaxation in VASP, 6 runs (97 to 103 atoms): 1,382 to 3,328 s each on 16 vCPUs (AMD EPYC, Intel Xeon).", "r²SCAN response to a field in VASP, 4 runs (97 to 103 atoms): 2,540 to 3,427 s each on 16 vCPUs (AMD EPYC).", "r²SCAN+rVV10 force constants in VASP, 4 runs (97 to 103 atoms): 635 to 1,044 s each on 16 vCPUs (AMD EPYC, Intel Xeon).", "r²SCAN+rVV10 elastic constants in VASP, 6 runs (97 to 103 atoms): 751 to 1,462 s each on 16 vCPUs (AMD EPYC, Intel Xeon).", "HSE06 levels in VASP, 4 runs (97 to 103 atoms): 154 to 370 s each on 16 vCPUs (AMD EPYC).", "r²SCAN optical spectrum in VASP, 4 runs (97 to 103 atoms): 423 to 846 s each on 16 vCPUs (AMD EPYC)."]}